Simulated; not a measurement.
{"formula": "FrZnI3", "space_group": "Cmc2_1", "property": "lattice thermal conductivity", "of": {"temperature_K": 600}, "method": {"name": "the phonons' Boltzmann equation with three-phonon, four-phonon and isotope scattering, and wave-like tunnelling between branches, on forces from r²SCAN+rVV10", "program": "The DFT code, phono3py 4.13 and FourPhonon 1.3, with our own scripts for the force constants", "known_error": "In our tests near 300 K, some in PBEsol, crystals that were too anharmonic for this method or had imaginary modes came out at 0.3 to 4 times the measured value."}, "notes": ["The crystal is taken as perfectly ordered, and any mixing of its elements on one kind of site, as in a solid solution, would usually lower the conductivity, and greatly if their masses differ widely.", "An element's sites are numbered in the order in which the structure lists them.", "Fr is taken as one isotope, and the defects that radioactive decay leaves in a real crystal, which lower its conductivity, are left out.", "Wavevectors q are in the reciprocal axes of the conventional cell. After ≡ comes the shortest equivalent one.", "The vibrations are calculated without spin–orbit coupling, which can shift them with such heavy atoms.", "The remaining notes are on the crystal's structure and ground state.", "Nearly all the compounds of Fr from which the hull is built are copies of like elements' compounds, so a missing competing phase is likelier than usual.", "The gap of a halide in r²SCAN+rVV10 is typically 25 to 35% too narrow, by our tests.", "With spin–orbit coupling a gap in r²SCAN+rVV10 is usually too narrow, so it needn't be nearer the real one than the gap without."], "caution": "Some of these results are doubtful; see the notes after them.", "values": {"conductivity_W_per_m_K": null}, "structure": {"cell": {"a": 8.424, "b": 14.487, "c": 6.944}, "sites": [["Fr", "4a", 0, 0.1232, 0], ["Zn", "4a", 0, 0.4274, 0.1209], ["I", "4a", 0, 0.4, 0.5019], ["I", "8b", 0.2361, 0.1435, 0.5042]], "relaxed_in": "r²SCAN+rVV10", "starting_structure": "a guess, made by putting other elements into another crystal's structure, with its cell estimated from like compounds, by learned potentials and a fit to DFT's volumes"}, "ground_state": {"method": "r²SCAN+rVV10", "program": "dft", "energy_above_hull_meV_per_atom": 0, "magnetic_order": "none"}, "notes_on_the_results": {"notes": ["The conductivity isn't settled, since in displacements as large as thermal motion's at 600 K the cubic forces are 38.4% of the harmonic ones, and we trust force constants of the lattice at rest only up to 30%. The fitted force constants give no imaginary phonon.", "Its phonons' widths are on average 20.0% of their frequencies, counting none as over 100%, where we trust this perturbation theory only up to 8%. Without four-phonon scattering, whose calculated rates are unsure once they are so high, the mean width would be 9.3%. The solution itself came to 0.15 W/(m K), as a mean over directions. That and the figures below may be far off, and count as no values. In our tests, crystals that were too anharmonic mostly came out at 0.4 to 0.9 times their measured conductivities, but CuI at 4 times. The force constants were fitted to the forces in 142 randomly displaced supercells, with Born charges found by perturbation theory with r²SCAN.", "By direction, the solution came to 0.17 W/(m K) along a, 0.11 along b and 0.17 along c.", "The heat capacity is 0.97 MJ/(m³ K). In displacements as large as classical thermal motion's, the cubic forces are 38% of the harmonic ones. The strongest bonds set that figure, which says little of a loosely held atom. Over all the modes, most of which carry little heat, the phonons' widths are on average 20.0% of their frequencies, and would be 9.3% without four-phonon scattering. Four-phonon collisions make 37% of the scattering of those that carry the heat.", "Half of the heat is carried by phonons below 16 cm⁻¹, and nine tenths below 70, in a spectrum that reaches 211 and whose widest gap runs from 81 to 116. Half is carried by free paths of over 2.2 nm, in modes that hold 1.1% of the heat capacity. Half is carried by phonons that are faster than 0.98 km/s, and half by those that live longer than 2.0 ps. These medians follow whichever modes still carry the heat, so more scattering can raise them.", "By frequency, in steps of 20 cm⁻¹ from zero, the shares of the heat are 58, 20, 9, 6, 0, 1, 1 and 1%, with 4% above 160. By branch, counted from the lowest at each wavevector, the first 6 carry 23, 23, 20, 2, 3 and 2%, and the other 24 together 28%.", "These are the 8 modes with the largest shares of the heat on this mesh of 990 wavevectors, each with its number of equivalent wavevectors, its frequency, speed and lifetime, and their joint share: branch 3 at q = (0, 1/5, 1/11), ×4, 11 cm⁻¹, 2.1 km/s, 9.1 ps, 3.7%; branch 3 at q = (0, 0, 1/11), ×2, 11 cm⁻¹, 2.4 km/s, 10.0 ps, 3.0%; branch 3 at q = (1/9, 0, 0), ×2, 11 cm⁻¹, 2.3 km/s, 7.8 ps, 2.2%; branch 3 at q = (1/9, 1/5, 1/11), ×8, 15 cm⁻¹, 2.0 km/s, 3.2 ps, 2.0%; branch 2 at q = (1/9, 0, 1/11), ×4, 9 cm⁻¹, 1.4 km/s, 11 ps, 1.9%; branch 3 at q = (1/9, 0, 1/11), ×4, 14 cm⁻¹, 2.2 km/s, 4.3 ps, 1.8%; branch 2 at q = (1/9, 0, 0), ×2, 6 cm⁻¹, 1.3 km/s, 18 ps, 1.6%; branch 1 at q = (0, 0, 1/11), ×2, 3 cm⁻¹, 0.70 km/s, 59 ps, 1.5%. The modes nearest Γ also stand for the longer waves that the mesh misses, so their shares, and those of the lowest frequencies, depend on the mesh. The four-phonon rates are sampled at random, so the lifetime and share of a mode that is scattered mostly that way can be far off.", "It would be 34% higher without four-phonon scattering, the same with one isotope of each element, and the same by relaxation times, which treat every collision as resisting the flow. Tunnelling between modes gives 55% of it, or 0.08 W/(m K), which is left out of the shares of the heat above. Our own correction for the longest sound waves, which phono3py's mesh samples poorly, gives 5% of the conductivity. In grains of 100 nm, whose walls scatter every phonon, it is 0.15 W/(m K), or 100% as much. That includes 0.08 W/(m K) of tunnelling, which was calculated again with the walls' scattering added to the modes' widths. Of the heat in those grains, tunnelling aside, half is carried below 17 cm⁻¹ and nine tenths below 72, and the lowest three branches carry 63%. With tunnelling, the conductivity within such a grain is 0.17 W/(m K) along a, 0.11 along b and 0.17 along c. Tunnelling isn't calculated again for the mean values without four-phonon scattering and with one isotope of each element, but is held at 0.08 W/(m K).", "By the fitted force constants, the lowest optical mode at Γ is 23 cm⁻¹, moving the atoms mostly along b, with 58% of its kinetic energy on Fr and 38% on I (32% on I2); and the lowest mode of the waves that double the cell, at the zone-boundary point q = (1, 0, 0) ≡ (0, 1, 0), is 11 cm⁻¹, moving the atoms mostly along c, with 54% of its kinetic energy on I (34% on I2 and 20% on I1), 35% on Fr and 11% on Zn. Under 40 cm⁻¹ the fit can be off by tens of cm⁻¹, and can hide a weak instability. A mode can be low because its atoms are heavy, so these shares needn't show which atom is held most loosely.", "At 600 K its phonons are strongly damped. Heat then also shifts their frequencies, which is left out, and can change the value by a third or more.", "A separate calculation of its harmonic spectrum, by frozen waves, found no imaginary mode at its own wavevectors."]}, "run_times": {"this_property": ["Drawing of randomly displaced supercells: 1 s on 4 vCPUs (Intel Xeon).", "r²SCAN+rVV10 single point, 146 runs: from 34 s (30 atoms, 2×2×2 k-mesh) to 3.6 min (40 atoms, 4 k-points) on 16 vCPUs, summing to 3.9 h.", "r²SCAN DFPT permittivity and Born charges with their ground state (10 atoms, 24 k-points, 360-point k-mesh for the field's response in a reduced basis): 3.8 min on 16 vCPUs (AMD EPYC).", "phono3py and FourPhonon, phonon Boltzmann transport with three-phonon scattering and randomly sampled four-phonon processes, after a fit of force constants to given forces (10 atoms, 990 three-phonon q-points): 3.5 min on 16 vCPUs (AMD EPYC).", "Together these used 64 vCPU-hours."]}}